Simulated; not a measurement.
{"formula": "C3H11AlOSi", "space_group": "C2/c", "property": "orbital make-up of the electronic states", "method": {"name": "r²SCAN+rVV10, with Löwdin's projections of the states", "program": "our DFT code", "known_error": "In our tests on 61 crystals, our DFT code and VASP agreed within 0.05 eV on a centre and 1 point on a share nine times in ten, but another choice of orbitals often changes a share by 10 to 60% of itself, and typically moves a centre by 0.1 eV, or by 0.3 for an early metal's d and 0.7 for a metal's p."}, "notes": ["Our DFT code projects the states on free atoms' orbitals, made orthogonal by Löwdin's method, and our own script averages over energy, so counts and shares are approximate.", "A shell's centre is the mean energy of the middle 80% of its filled states, over all its element's atoms, and its marks are the means around their 10% and 90% points. Its count includes its share of the bonds, so a formally empty shell has one too.", "Energies are from the valence-band top, and states are counted down to −12 eV. A shell may have gaps between its marks, so its centre is a mean and needn't be a level. Weight in a distant band can pull a mark far out, and the centre too.", "The shares of the highest filled and the lowest empty state are means over any states that are degenerate with them. Those within 0.3 eV can differ, since a flatter band nearby can outweigh that state.", "The remaining notes are on the crystal's structure and ground state.", "The gap in r²SCAN+rVV10 is typically 20 to 30% too narrow, by our tests."], "caution": "Some of these results are doubtful; see the notes after them.", "structure": {"cell": {"a": 19.071, "b": 7.558, "c": 9.619, "beta": 99.14}, "sites": [["Al", "8f", 0.0052, 0.1253, 0.1105], ["H", "8f", 0.0331, 0.3202, 0.0927], ["H", "8f", 0.0587, 0.1064, 0.291], ["H", "8f", 0.0707, 0.3642, 0.7894], ["H", "8f", 0.1038, 0.1744, 0.8856], ["H", "8f", 0.1127, 0.4463, 0.5078], ["H", "8f", 0.1621, 0.3438, 0.8519], ["H", "8f", 0.155, 0.2901, 0.4124], ["H", "8f", 0.1842, 0.1157, 0.2344], ["H", "8f", 0.2035, 0.3969, 0.5605], ["H", "8f", 0.207, 0.0682, 0.0674], ["H", "8f", 0.249, 0.0472, 0.7174], ["Si", "8f", 0.1288, 0.1655, 0.639], ["C", "8f", 0.1147, 0.2699, 0.8068], ["C", "8f", 0.1519, 0.3397, 0.5178], ["C", "8f", 0.1985, -0.0094, 0.6672], ["O", "8f", 0.0529, 0.0689, 0.5619]], "relaxed_in": "r²SCAN+rVV10", "starting_structure": "a measured one from the Crystallography Open Database"}, "values": {"filled_shells": {"Al 3p": {"electrons_per_atom": 1.3, "centre_eV": -2.29, "lower_mark_eV": -5.5, "upper_mark_eV": -0.2}, "H 1s": {"electrons_per_atom": 0.8, "centre_eV": -3.81, "lower_mark_eV": -10.9, "upper_mark_eV": -0.5}, "Si 3p": {"electrons_per_atom": 1.6, "centre_eV": -4.06, "lower_mark_eV": -11.2, "upper_mark_eV": -0.7}, "C 2p": {"electrons_per_atom": 3.7, "centre_eV": -3.07, "lower_mark_eV": -4.6, "upper_mark_eV": -0.8}, "O 2p": {"electrons_per_atom": 5.2, "centre_eV": -3.81, "lower_mark_eV": -7.0, "upper_mark_eV": -1.3}}, "shares_within_0.3_eV_of_the_valence_band_top_percent": {"H 1s": 56, "O 2p": 16, "Al 3p": 14, "C 2p": 9, "Si 3p": 1, "the rest": 5}, "shares_within_0.3_eV_of_the_conduction_band_bottom_percent": {"H 1s": 32, "Al 3p": 20, "Si 3p": 3, "C 2p": 2, "O 2p": 1, "the rest": 43}, "shares_of_the_highest_filled_state_percent": {"H 1s": 58, "O 2p": 17, "Al 3p": 14, "C 2p": 7, "Si 3p": 1, "the rest": 4}, "shares_of_the_lowest_empty_state_percent": {"H 1s": 41, "Al 3p": 10, "C 2p": 2, "the rest": 47}}, "ground_state": {"method": "r²SCAN+rVV10", "program": "our DFT code", "energy_above_hull_meV_per_atom": 81, "magnetic_order": "none"}, "notes_on_the_results": {"notes": ["What a shell has below the lowest energy that is counted, as in the 2s bands of N, O and F, is left out, so its count can be short. That limit may run through a band here, so the marks and centres of H 1s and Si 3p may depend on it.", "The rest of the states lies in shells that aren't named, such as most elements' outer s, or in no orbital, as between the atoms. At the conduction-band bottom it is so large that the named shells are a poor description.", "The remaining notes are on the crystal's structure and ground state.", "Its volume ends 7% smaller than in the measured structure from which it began. The calculation leaves out thermal and zero-point expansion."]}, "run_times": {"this_property": ["Our DFT code, r²SCAN+rVV10 single point with density of states (68 atoms, 48 k-points, 384-point k-mesh for the density of states): 1.7 min on 16 vCPUs (AMD EPYC)."]}}